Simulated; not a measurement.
{"formula": "Sr2NBr", "space_group": "R-3m", "property": "refractive index and optical absorption", "method": {"name": "r²SCAN by independent particles, moved to HSE06's gap, without excitons, local fields, phonons or spin–orbit coupling", "program": "dft", "known_error": "In our tests on 54 crystals with direct gaps over 1.2 eV, it missed the refractive index measured below the gap by 3% on average, while Abbe numbers were about a quarter too high, and absorption near the edge was often only half the measured."}, "notes": ["The onsets share the error of HSE06's gap. In our tests on 150 semiconductors to which it gave 1 to 4 eV, HSE06 missed the measured gap by 0.3 eV on average, and was up to about 1 eV too narrow in ionic ones.", "Coordinates of k are in the reciprocal axes of the conventional cell.", "The remaining notes are on the crystal's structure and ground state.", "The gap in r²SCAN is typically 20 to 30% too narrow, by our tests."], "structure": {"cell": {"a": 3.932, "c": 21.985}, "sites": [["Sr", "6c", 0, 0, 0.2728], ["N", "3a", 0, 0, 0], ["Br", "3b", 0, 0, 0.5]], "relaxed_in": "r²SCAN", "starting_structure": "a measured one from the Crystallography Open Database"}, "values": {"refractive_index_at_long_wavelengths": 2.1, "electronic_permittivity": 4.4, "refractive_index_at_589_nm": 2.21, "refractive_index_at_589_nm_by_polarisation": {"across c": 2.2, "along c": 2.23}, "birefringence_at_long_wavelengths": 0.023, "birefringence_at_589_nm": 0.024, "abbe_number": 11, "onset_of_direct_absorption_at_1_per_μm_eV": 2.96, "onset_above_band_gap_eV": 0.07, "onset_of_direct_absorption_at_10_per_μm_eV": 3.64, "direct_absorption_at_589_nm_per_μm": 0, "efficiency_of_an_ideal_solar_cell_0.5_μm_thick_by_direct_absorption_percent": 4.9}, "ground_state": {"method": "r²SCAN", "program": "dft", "energy_above_hull_meV_per_atom": 0, "magnetic_order": "none"}, "notes_on_the_results": {"notes": ["Every transition is moved up by 0.66 eV, which makes the least direct gap 2.94 eV, as in HSE06. The band gap in HSE06 is 2.88 eV, and without phonons nothing is absorbed between the two.", "The transition across r²SCAN's least direct gap, at the zone-boundary point k = (0, 0.5, 1), is weak: its Kane energy 2|p|²/m is 0.51 eV, as a mean over polarisations (0.54 across c and 0.45 along c). That is summed over the 2 transitions within about 0.03 eV of the lowest. The first transition at that point whose mean Kane energy is 1 eV or more lies 2.94 eV higher.", "Up to 10 eV, the mean ε₂, smoothed, has peaks of 4.9 at 4.8 eV, 3.4 at 6.6 eV, 4.7 at 8.3 eV and 5.7 at 9.6 eV.", "Sunlight (AM1.5G) offers 2.5 mA/cm² above the band gap of 2.88 eV, of which a film 500 nm thick on a mirror, with no reflection at its front, absorbs 2.1 by direct transitions. With only the radiative loss of a perfect absorber with that gap, a film's efficiency would be 4.9%."]}, "run_times": {"this_property": ["HSE06 single point with band energies (4 atoms, 108 k-points, bands at 2 k-points): 9 s on 16 vCPUs (AMD EPYC).", "r²SCAN single point with independent-particle optics, 2 runs (4 atoms, 196 k-points): 5 s (1 k-point for the optics, 18 empty bands) and 35 s (29 empty bands) on 4 vCPUs (AMD EPYC).", "Together these used 5.1 vCPU-minutes."]}}